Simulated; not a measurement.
{"title": "HCl replacing CH₃ on (*O)₃Si(CH₃), on α-cristobalite SiO₂(101) with 4.9 Si–CH₃ per nm²", "sort": "exchange of an end group", "process": "chemical etching, by neutral molecules or atoms in a vacuum, with no ions, light or solvent", "equation": "(*O)₃Si(CH₃) + HCl(g) → (*O)₃SiCl + CH₄(g)", "notation": "A star marks an atom that is bound to the rest of the solid, a dot a dangling bond, and (g) one molecule or atom in the gas.", "surface": "α-cristobalite SiO₂(101) with 4.9 Si–CH₃ per nm².", "molecules": ["HCl, hydrogen chloride"], "series": [{"series": "A molecule breaks one of a surface atom's bonds (the proton's relay: none; the surface: α-cristobalite SiO₂(101) with 4.9 Si–CH₃ per nm²; the site: 1; the bond: to CH₃; the atom's end groups: (CH₃); the atom's bonds to the solid: 3)", "what_changes": "the etchant", "here": "HCl"}, {"series": "A molecule breaks one of a surface atom's bonds (the etchant: HCl; the proton's relay: none; the atom's end groups: (CH₃); the atom's bonds to the solid: 3; the kind of bond: an end group's)", "what_changes": "the surface and its site", "here": "α-cristobalite SiO₂(101) with 4.9 Si–CH₃ per nm²; site 1; (*O)₃Si(CH₃); bond to CH₃"}], "method": {"slab": "The slab was cut from the bulk crystal, with two sheets of tetrahedra. Its lowest layers are held at the bulk's places, and their cut bonds are capped with H. Its top was annealed with the learned potential PET-MAD-S 1.6, and r²SCAN+rVV10 then chose among several forms. For this record DFT relaxed all but the 40 held atoms of the slab's 128 (Si₃₂C₈H₃₂O₅₆), in a periodic cell of 12.86 by 12.86 Å at 99° (1.63 nm²) that is 25 Å high. The cell's sides and the held atoms' places were set beforehand, with our DFT code, another plane-wave PAW code.", "dft": "Plane-wave PAW DFT in VASP 6.6.1, with a cutoff of 500 eV, the Γ point alone, Gaussian smearing of 0.01 eV and a dipole correction. Each gas is one molecule in a box, at the same cutoff. The PAW datasets are VASP's C_GW_new, Cl_h, H_GW, O_GW_new and Si, whose projectors are applied in real space on slabs. Structures were converged on r²SCAN+rVV10's own forces, to 0.03 eV/Å unless a doubt says otherwise, by our optimiser, in which a learned potential only chooses the next point. Each energy is then a single point from a fresh start, with its total moment held at a whole number. Where a closed shell on a slab had orbitals that polarise easily, or a narrow gap, a start with opposed moments was tried too, and a triplet if that won, if the gap was narrow or, in r²SCAN+rVV10, if one atom had filled and empty levels close together. A molecule with a small gap was tried at other total moments. Other methods began from r²SCAN+rVV10's moments, and on a slab kept an open shell's total. The lowest state is given, and that search can miss a lower one. The values in HSE06-D3(BJ), rev-vdW-DF2 and RPBE are such single points on r²SCAN+rVV10's structures, and not those methods' own minima or saddles. RPBE has no dispersion term, so can put a state that dispersion binds, as it does a large adsorbed molecule, far too high. Short launches in RPBE start each run, seed its spins, and print the charges of r²SCAN+rVV10's orbitals, which they then hold still. Their energies and forces, of which VASP can warn, aren't used. HSE06's exact exchange is on VASP's coarser grid (PRECFOCK = Fast), which by an estimate puts about 1% of such cases off by 0.02 to 0.05 eV, or over 10% of a small value.", "search": "Paths were searched with the potential PET-MAD (PET-MAD-S 1.6, learned from r²SCAN without spin), with D3(BJ) added. From 1 choice of reacting atoms it relaxed 97 poses with the bonds half made, tried to climb from 3 of them to saddles, and drove the bonds from 10 other starts, and found 13 paths, repeats included. 2 of the lowest paths were then tried in DFT. The record gives one that runs downhill from the gas if there is one, and otherwise the lowest, preferring those without side reactions. Each saddle has a negative curvature in DFT, and was followed down on both sides. A lower path, or another reaction altogether, may exist. Any barrier between the gas and the path's start wasn't searched for in DFT. Beside those counts, a second search from 22 new starts, with another learned potential, offered DFT one further path. The lowest product was also sought by a second search, from new starts.", "clusters": "A value “on a cluster” is the slab's in HSE06-D3(BJ), plus the named method's less HSE06-D3(BJ)'s on CH7ClO3Si, which is cut from each structure around the reacting atoms, with H on its 3 cut bonds. A gas is its own cluster. Those runs are PySCF's, all-electron and scalar-relativistic (X2C), with density fitting and no counterpoise correction. The functionals are in x2c-TZVPPall with added diffuse functions, and the VV10 and rVV10 terms are evaluated on densities that were converged without them. CCSD(T) is on restricted Hartree–Fock orbitals in x2c-TZVPPall, with a frozen core, and without the empty natural orbitals that MP2 and HSE06 hardly fill. MP2 adds those orbitals and the step to x2c-QZVPPall with diffuse functions, without extrapolating. Whatever the cluster leaves out, such as most of a molecule's binding by dispersion, stays the hybrid's. As a test of the cut, the change from r²SCAN+rVV10 to HSE06-D3(BJ) in the barrier differs by 0.01 eV between cluster and slab, or 1% of that value. In six steps of deposition, ωB97M-V's values on a cluster lay a mean 0.07 eV (6%) from its values on the whole slab in our DFT code, mostly binding more, and 0.19 eV (25%) for one adsorption.", "zero_point_terms": "They are harmonic, from the vibrations of 10 atoms at and around the reacting bonds, with all the others held. DFT's are from central differences of 0.03 Å, which soften the turning of an X–H, so that a free H₂'s or HF's reads up to about 200i cm⁻¹. "}, "known_errors": ["Where 17 saddles from the same search were set against experiments, mostly for small molecules on silicon and metals, r²SCAN+rVV10's energy from the gas was off by 0.38 eV on average (70% of their mean size), and too low in 16. Against seven measured activation energies of eliminations from silanes, halodisilanes and germanes in the gas, r²SCAN+rVV10 with zero-point terms was off by 0.18 eV on average (8%), and missed our mark on the changes between like reactions (0.28 eV off, or about 100% of their mean size). On those molecules ωB97M-V (7%) and CCSD(T) (5%) met our marks. The highest step of one atom's removal didn't predict the measured activation energies of eight whole etches of Si and SiO₂, and missed our mark. Three of those, all by halogens or their atoms, had a stage for which no path to a stable product was found, and the other five were off by 0.8 eV on average (about 80%). These checks, and any counts of repeated searches, are from calculations in our DFT code, another code. The quickest 26 of 28 steps that were searched afresh in both codes had the same sort of outcome, though in one a search found only a part of the path. Their r²SCAN+rVV10 barriers and other energies differed by a mean 0.018 eV (under 2%), and by at most 0.05 eV but for two reaction energies (0.13 and 0.28 eV), whose searches probably found different products. The other 2 weren't compared.", "In a random 44 steps with a whole barrier, a harder search from another seed moved that by a mean 0.04 eV (3%), and lowered no highest saddle by over 0.05 eV, but in two it found only a barrier 0.3 or 0.5 eV (5 or 48%) higher. Of eight with a partial or stray path, it lowered one by 1.05 eV (75% of those barriers' mean). Of 11 with no barrier, it gave a saddle in one. ", "Energies are electronic ones, extrapolated to no smearing, with no zero-point, thermal or entropy terms and no spin–orbit coupling. They hold for this slab and coverage, and the slab's size wasn't varied for this case."], "reacting_bonds": {"mechanism_searched": "The reacting Si atom gains Cl, and the C atom from which it parts gains H.", "site_and_mechanism": "directly", "bonds_to_form": ["Si81–Cl129", "C113–H130"], "bonds_to_break": ["Cl129–H130", "Si81–C113"]}, "outcome": "One saddle was found on the path.", "values": [{"quantity": "barrier", "definition": "The energy of the saddle less that of the path's start.", "eV": {"r²SCAN+rVV10": 1.94, "CCSD(T) on a cluster": 2.22, "HSE06-D3(BJ)": 2.03, "rev-vdW-DF2": 1.93, "RPBE": 2.13, "ωB97M-V on a cluster": 2.11}, "agreement": "The slab's 3 methods with dispersion span 0.10 eV, or 5% of r²SCAN+rVV10's value.", "zero_point_term_to_add_eV": {"r²SCAN+rVV10": 0.01}}, {"quantity": "saddle's energy from the gas", "definition": "The energy of the saddle less that of the reactants apart. It's negative where the saddle lies below the gas's level.", "eV": {"r²SCAN+rVV10": 1.61, "CCSD(T) on a cluster": 1.93, "HSE06-D3(BJ)": 1.69, "rev-vdW-DF2": 1.61, "RPBE": 2.16, "ωB97M-V on a cluster": 1.81}, "agreement": "The slab's 3 methods with dispersion agree on the sign, and span 0.08 eV, or 5% of r²SCAN+rVV10's value. RPBE, without dispersion, has the same sign as r²SCAN+rVV10.", "zero_point_term_to_add_eV": {"r²SCAN+rVV10": 0.06}}, {"quantity": "reverse barrier", "definition": "The energy of the saddle less that of the path's end.", "eV": {"r²SCAN+rVV10": 2.8, "CCSD(T) on a cluster": 3.1, "HSE06-D3(BJ)": 2.85, "rev-vdW-DF2": 2.72, "RPBE": 3.16, "ωB97M-V on a cluster": 2.96}, "agreement": "The slab's 3 methods with dispersion span 0.13 eV, or 5% of r²SCAN+rVV10's value.", "zero_point_term_to_add_eV": {"r²SCAN+rVV10": -0.04}}, {"quantity": "largest rise", "definition": "Each method's own largest rise from one state to a later one, between the reactants and the products, among the states that it calculated. In r²SCAN+rVV10 it's from the path's start to the saddle.", "eV": {"r²SCAN+rVV10": 1.94, "CCSD(T) on a cluster": 2.22, "HSE06-D3(BJ)": 2.03, "rev-vdW-DF2": 1.93, "RPBE": 2.16, "ωB97M-V on a cluster": 2.11}, "agreement": "The slab's 3 methods with dispersion span 0.10 eV, or 5% of r²SCAN+rVV10's value.", "zero_point_term_to_add_eV": {"r²SCAN+rVV10": 0.01}}, {"quantity": "adsorption energy", "definition": "The energy of the path's start less that of the reactants apart. It's negative where the gas binds, before it reacts. Only places near the reacting sites were searched.", "eV": {"r²SCAN+rVV10": -0.33, "CCSD(T) on a cluster": -0.29, "HSE06-D3(BJ)": -0.34, "rev-vdW-DF2": -0.32, "RPBE": 0.03, "ωB97M-V on a cluster": -0.3}, "agreement": "The slab's 3 methods with dispersion agree on the sign, and span 0.02 eV, or 6% of r²SCAN+rVV10's value.", "zero_point_term_to_add_eV": {"r²SCAN+rVV10": 0.05}}, {"quantity": "reaction energy", "definition": "The energy of the products apart less that of the reactants apart. It's negative where the step releases energy. The surface after was relaxed from this path's end, and may not be in its lowest form.", "eV": {"r²SCAN+rVV10": -1.1, "CCSD(T) on a cluster": -1.08, "HSE06-D3(BJ)": -1.07, "rev-vdW-DF2": -1.03, "RPBE": -1.06, "ωB97M-V on a cluster": -1.07}, "agreement": "The slab's 3 methods with dispersion agree on the sign, and span 0.07 eV, or 6% of r²SCAN+rVV10's value. RPBE, without dispersion, has the same sign as r²SCAN+rVV10.", "zero_point_term_to_add_eV": {"r²SCAN+rVV10": 0.07}}, {"quantity": "reaction energy before anything leaves", "definition": "The energy of the path's end less that of the reactants apart.", "eV": {"r²SCAN+rVV10": -1.19, "CCSD(T) on a cluster": -1.17, "HSE06-D3(BJ)": -1.16, "rev-vdW-DF2": -1.11, "RPBE": -0.99, "ωB97M-V on a cluster": -1.16}, "agreement": "The slab's 3 methods with dispersion agree on the sign, and span 0.08 eV, or 7% of r²SCAN+rVV10's value. RPBE, without dispersion, has the same sign as r²SCAN+rVV10.", "zero_point_term_to_add_eV": {"r²SCAN+rVV10": 0.1}}, {"quantity": "desorption energy of what leaves", "definition": "The energy of the products apart less that of the path's end. It includes the surface's relaxation afterwards, and no barrier to it was searched for.", "eV": {"r²SCAN+rVV10": 0.08, "CCSD(T) on a cluster": 0.09, "HSE06-D3(BJ)": 0.09, "rev-vdW-DF2": 0.08, "RPBE": -0.07, "ωB97M-V on a cluster": 0.09}, "agreement": "The slab's 3 methods with dispersion agree on the sign, and span 0.01 eV. RPBE, without dispersion, has the opposite sign to r²SCAN+rVV10.", "zero_point_term_to_add_eV": {"r²SCAN+rVV10": -0.03}}], "rate_constants": {"about": "log₁₀ of rates in s⁻¹ over one saddle at one site, by harmonic transition-state theory. Each takes its method's energies, and r²SCAN+rVV10's quantum vibrations of the atoms that the zero-point terms cover, with those under 50 cm⁻¹ raised to that. The spread is that of the methods with dispersion. It isn't the whole error, since tunnelling, other paths, anharmonic motion and the other atoms' entropy are left out. None is given where a barrier is too low for the theory, or from a molecule that the method binds by under 3kT. They haven't been checked against measurements, and aren't rates of growth or etching.", "tables": [{"of": "From the gas over the saddle. It's for a free site and an ideal gas at 1 Torr, and holds while adsorbed molecules mostly desorb again. None is given where they would mostly fill the site.", "rates": [{"celsius": 25, "log10_per_second": {"r²SCAN+rVV10": -25.6, "CCSD(T) on a cluster": -31.0, "HSE06-D3(BJ)": -26.9, "rev-vdW-DF2": -25.6, "RPBE": -34.9, "ωB97M-V on a cluster": -28.9}, "spread_in_decades": 5.4}, {"celsius": 250, "log10_per_second": {"r²SCAN+rVV10": -13.5, "CCSD(T) on a cluster": -16.5, "HSE06-D3(BJ)": -14.2, "rev-vdW-DF2": -13.5, "RPBE": -18.8, "ωB97M-V on a cluster": -15.3}, "spread_in_decades": 3.0}, {"celsius": 600, "log10_per_second": {"r²SCAN+rVV10": -6.9, "CCSD(T) on a cluster": -8.8, "HSE06-D3(BJ)": -7.4, "rev-vdW-DF2": -6.9, "RPBE": -10.1, "ωB97M-V on a cluster": -8.0}, "spread_in_decades": 1.9}]}, {"of": "From the path's start over the saddle. The molecule can desorb instead, so this doesn't rank gases by how readily they react.", "rates": [{"celsius": 25, "log10_per_second": {"r²SCAN+rVV10": -21.0, "CCSD(T) on a cluster": -25.7, "HSE06-D3(BJ)": -22.4, "rev-vdW-DF2": -20.8, "RPBE": null, "ωB97M-V on a cluster": -23.8}, "spread_in_decades": 4.9}, {"celsius": 250, "log10_per_second": {"r²SCAN+rVV10": -6.8, "CCSD(T) on a cluster": -9.5, "HSE06-D3(BJ)": -7.6, "rev-vdW-DF2": -6.7, "RPBE": null, "ωB97M-V on a cluster": -8.4}, "spread_in_decades": 2.8}, {"celsius": 600, "log10_per_second": {"r²SCAN+rVV10": 0.7, "CCSD(T) on a cluster": -0.9, "HSE06-D3(BJ)": 0.2, "rev-vdW-DF2": 0.8, "RPBE": null, "ωB97M-V on a cluster": -0.2}, "spread_in_decades": 1.7}]}]}, "notes": ["A separate search over sites and conformers found no product of this equation alone that lies more than 0.05 eV below this path's."], "states": {"about": "All of these are r²SCAN+rVV10's, unless a key names another method. An atom's number is its place in the cell, and a bonded neighbour is any atom within about 1.3 times the sum of the covalent radii, which at a saddle can be a mere contact. Energies count from the surface before the step, with any arriving gas far away. An imaginary wavenumber is from DFT's curvature along a direction that the optimiser's model gave, so its size is roughly a lower limit. Stiff vibrations are the harmonic ones above 1300 cm⁻¹, of the atoms around the reacting bonds alone. A slab's gap and edges are those of the whole thin slab at its k-points, surface states and underside included, so they aren't the material's own. Where a molecule has no bound empty level, its LUMO is a state of its box. The dipole is the whole cell's, and is positive where its positive end is on top. Bader's charges are from VASP's smooth valence density, in basins that critic2 found, and in tests lay up to 0.23 e from those of our DFT code (about 6% of Si's, and 10% of H's). ", "in_order": [{"state": "the surface before the step", "is": "a minimum", "lengths_Å": {"Si81–C113": 1.84}, "stiff_vibrations_per_cm": [1442, 1443, 3029, 3106, 3125], "bonded_neighbours_Å": {"Si81": "O85 1.62, O57 1.63, O78 1.63, C113 1.84", "C113": "H117 1.09, H125 1.09, H121 1.09, Si81 1.84"}, "bader_charges_e": {"Si81": 3.14, "C113": -0.7}, "gap_eV": {"r²SCAN+rVV10": 6.68, "HSE06-D3(BJ)": 7.36}, "band_edges_from_the_vacuum_eV": {"r²SCAN+rVV10": {"highest_filled": -7.32, "lowest_empty": -0.65}, "HSE06-D3(BJ)": {"highest_filled": -8.14, "lowest_empty": -0.78}}, "dipole_e_Å": 0.76}, {"state": "the arriving gas", "is": "a molecule of HCl", "lengths_Å": {"Cl129–H130": 1.28}, "stiff_vibrations_per_cm": [2979], "bonded_neighbours_Å": {"Cl129": "H130 1.28", "H130": "Cl129 1.28"}, "bader_charges_e": {"Cl129": -0.3, "H130": 0.3}, "homo_lumo_gap_eV": {"r²SCAN+rVV10": 7.79, "HSE06-D3(BJ)": 8.3}}, {"state": "the path's start", "is": "a minimum", "energy_eV": -0.33, "lengths_Å": {"Si81–Cl129": 4.03, "C113–H130": 2.92, "Cl129–H130": 1.3, "Si81–C113": 1.84}, "stiff_vibrations_per_cm": [1437, 1441, 2614, 3031, 3111, 3122], "bonded_neighbours_Å": {"Si81": "O57 1.62, O78 1.62, O85 1.64, C113 1.84", "C113": "H117 1.09, H125 1.09, H121 1.09, Si81 1.84", "Cl129": "H130 1.30", "H130": "Cl129 1.30"}, "bader_charges_e": {"Si81": 3.14, "C113": -0.67, "Cl129": -0.41, "H130": 0.39, "sum over the atoms from the gas": -0.02}, "gap_eV": {"r²SCAN+rVV10": 6.75, "HSE06-D3(BJ)": 7.51}, "dipole_e_Å": 0.51}, {"state": "the saddle", "is": "a saddle", "energy_eV": 1.61, "lengths_Å": {"Si81–Cl129": 2.64, "C113–H130": 1.2, "Cl129–H130": 1.87, "Si81–C113": 2.21}, "angles_deg": {"H130–Cl129–Si81": 43, "C113–Si81–Cl129": 78, "Cl129–H130–C113": 174, "Si81–C113–H130": 54}, "imaginary_wavenumber_per_cm": 309, "stiff_vibrations_per_cm": [1360, 1447, 1519, 1857, 3033, 3128, 3180], "bonded_neighbours_Å": {"Si81": "O78 1.59, O85 1.60, O57 1.63, H130 1.79, C113 2.21, Cl129 2.64", "C113": "H117 1.09, H121 1.09, H125 1.10, H130 1.20, Si81 2.21", "Cl129": "Si81 2.64", "H130": "C113 1.20, Si81 1.79"}, "bader_charges_e": {"Si81": 3.16, "C113": -0.53, "Cl129": -0.7, "H130": 0.11}, "gap_eV": {"r²SCAN+rVV10": 5.27, "HSE06-D3(BJ)": 5.96}, "dipole_e_Å": 0.4}, {"state": "the path's end", "is": "a minimum", "energy_eV": -1.19, "lengths_Å": {"Si81–Cl129": 2.04, "C113–H130": 1.09, "Cl129–H130": 3.43, "Si81–C113": 5.57}, "bonded_neighbours_Å": {"Si81": "O85 1.61, O57 1.61, O78 1.61, Cl129 2.04", "C113": "H121 1.09, H125 1.09, H130 1.09, H117 1.09", "Cl129": "Si81 2.04", "H130": "C113 1.09"}, "bader_charges_e": {"Si81": 3.18, "C113": 0.03, "Cl129": -0.77, "H130": 0.01}, "gap_eV": {"r²SCAN+rVV10": 6.75, "HSE06-D3(BJ)": 7.45}, "dipole_e_Å": 0.55}, {"state": "the surface after the step", "is": "a minimum", "lengths_Å": {"Si81–Cl129": 2.04}, "bonded_neighbours_Å": {"Si81": "O85 1.61, O57 1.61, O78 1.61, Cl129 2.04", "Cl129": "Si81 2.04"}, "bader_charges_e": {"Si81": 3.18, "Cl129": -0.77}, "gap_eV": {"r²SCAN+rVV10": 6.77, "HSE06-D3(BJ)": 7.49}, "band_edges_from_the_vacuum_eV": {"r²SCAN+rVV10": {"highest_filled": -7.53, "lowest_empty": -0.76}, "HSE06-D3(BJ)": {"highest_filled": -8.32, "lowest_empty": -0.83}}, "dipole_e_Å": 0.55}, {"state": "the leaving gas", "is": "a molecule of CH₄", "lengths_Å": {"C113–H130": 1.09}, "bonded_neighbours_Å": {"C113": "H117 1.09, H130 1.09, H121 1.09, H125 1.09", "H130": "C113 1.09"}, "bader_charges_e": {"C113": 0.05, "H130": 0.02}, "homo_lumo_gap_eV": {"r²SCAN+rVV10": 9.67, "HSE06-D3(BJ)": 10.16}}]}, "structures": {"about": "Positions in Å of the reacting groups and the atoms that hold them, with the vacuum along +z. The minima and saddles are r²SCAN+rVV10's. The slab is periodic in its plane, so two bonded atoms may be printed a cell apart.", "the path's start": "O57 5.41 11.10 11.72; O78 3.91 13.12 12.40; Si81 5.21 12.25 12.84; O85 6.51 13.25 12.87; C113 5.00 11.55 14.53; H117 4.23 10.78 14.53; H121 5.94 11.09 14.86; H125 4.73 12.32 15.26; Cl129 7.16 14.10 15.84; H130 6.92 13.75 14.61", "the saddle": "O57 5.44 11.13 11.80; O78 3.94 13.09 12.37; Si81 5.29 12.40 12.82; O85 6.72 13.11 12.82; C113 5.11 10.89 14.43; H117 4.33 10.36 13.89; H121 6.11 10.49 14.24; H125 4.90 10.83 15.51; Cl129 4.94 13.90 14.96; H130 5.04 12.08 14.56", "the path's end": "O57 5.39 11.04 11.77; O78 3.94 13.12 12.39; Si81 5.24 12.27 12.79; O85 6.55 13.21 12.84; C113 3.32 9.30 17.08; H117 2.64 9.14 16.25; H121 4.33 9.06 16.77; H125 3.03 8.66 17.92; Cl129 5.00 11.57 14.69; H130 3.27 10.34 17.40"}, "run_times": ["search for the step's paths with the learned potential PET-MAD and D3(BJ) (130 atoms): 1,410 s on 16 vCPUs (AMD EPYC).", "starts for a second search with the learned potential PET-MAD and D3(BJ) (130 atoms): 398 s on 8 vCPUs (AMD EPYC).", "searches for saddles and their ends with a learned potential, and not DFT (130 atoms): 53 s on one shared H100.", "single points on a second search's paths with the learned potential PET-MAD and D3(BJ) (130 atoms): 98 s on 4 vCPUs (Intel Xeon).", "search for the lowest product with the learned potential PET-MAD and D3(BJ) (130 atoms): 328 s on 16 vCPUs (Intel Xeon).", "first guesses at the step's saddles with the learned potential PET-MAD and D3(BJ) (130 atoms): 435 s on 16 vCPUs (AMD EPYC).", "relaxations with a learned potential, and not DFT (125 atoms): 31 s on one shared H100.", "checks of the proposed structures with the learned potential PET-MAD and D3(BJ) (130 atoms): 55 s on 8 vCPUs (AMD EPYC).", "single points of a molecule or a capped cluster in HSE06-D3(BJ), ωB97M-V, r²SCAN+rVV10, in a triple-zeta basis, in PySCF, 7 runs (2 to 13 atoms): 6 to 65 s each on 8 vCPUs (AMD EPYC, Intel Xeon).", "CCSD(T) of a molecule or a capped cluster in a triple-zeta basis, with MP2 in a quadruple-zeta one, in PySCF, 7 runs (2 to 13 atoms): 8 to 116 s each on 8 vCPUs (AMD EPYC, Intel Xeon)."]}